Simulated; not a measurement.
{"formula": "CaPt5", "space_group": "P6/mmm", "property": "optical response and colour of a metal", "method": {"name": "r²SCAN", "program": "dft", "known_error": "In our tests on 21 metals, its reflectance near 633 nm missed the measured one by 4 percentage points in the median, but by 19 to 28 in copper, TiN and AuAl₂, and in an earlier test by 38 in VN."}, "notes": ["The spectrum is that of independent particles, without local fields or spin–orbit coupling. The free electrons' damping isn't calculated, but taken as 0.1 eV. The transitions between bands are smeared by 0.1 eV, and their lifetimes, which would smooth peaks and dips, are left out.", "A reflectance is a flat surface's at normal incidence, and the colour is that of its mirror reflection in daylight. They and ε are means over polarisations. The film is free-standing and has that mean ε, and the sunlight is AM1.5G. The sphere is far smaller than the wavelength, and a value for a range is a mean over photon energy.", "The lowest plasmon is taken as the first energy at which ε₁ rises through zero with an ε₂ under 2, or under 5 if that zero is sharp. The strongest peak of energy loss can lie far higher. Over 8 eV ε₁ often grazes zero, so the plasmon can be many eV wide, and another zero could have counted. Its energy hasn't been tested against measurement."], "structure": {"cell": {"a": 5.353, "c": 4.386}, "sites": [["Ca", "1a", 0, 0, 0], ["Pt", "2c", "1/3", "2/3", 0], ["Pt", "3g", 0.5, 0, 0.5]], "relaxed_in": "r²SCAN", "starting_structure": "a calculated one from the Materials Project"}, "values": {"unscreened_plasma_energy_of_free_electrons_eV": 5.13, "least_unscreened_plasma_energy_over_polarisations_eV": 4.77, "polarisation_of_plasmon_and_onset": "along c", "lowest_plasmon_eV": 21.22, "interband_onset_eV": null, "reflectance_percent": {"450 nm": 60, "550 nm": 64, "633 nm": 67, "650 nm": 66}, "permittivity_at_633_nm": {"ε1": -12, "ε2": 21}, "interband_ε2": {"0.5 eV": 127, "0.75 eV": 57, "1 eV": 59, "1.25 eV": 38, "1.5 eV": 28, "2 eV": 20, "3 eV": 11, "5 eV": 5.5}, "plasmonic_quality_−ε1/ε2_at_633_nm": 0.57, "colour_CIELAB": {"L*": 84, "a*": 0, "b*": 4, "C*": 4}, "sunlight_absorbed_by_an_opaque_piece_percent": 30, "daylight_through_a_10_nm_film_percent": 23, "width_of_hyperbolic_range_eV": 0.0, "absorption_of_a_small_sphere_in_water_um2_per_um3": {"400 to 700 nm": 16, "700 to 1350 nm": 3.7}, "mean_interband_ε2_from_800_to_2500_nm": 55}, "ground_state": {"method": "r²SCAN", "program": "dft", "energy_above_hull_meV_per_atom": 0, "magnetic_order": "none"}, "notes_on_the_results": {"notes": ["The free electrons' plasma energy is 5.13 eV (4.8 across c and 5.8 along c). The plasmon is given for light polarised along c, where the crystal conducts best. That polarisation's ε₁ first rises through zero at 7.09 eV, but with an ε₂ of 2.4 that is too damped to count as a plasmon. With such a loss a zero counts only if its width is under a fifth of its energy, and this one's is 1.96 eV. The lowest zero that is sharp, or has little loss, is the plasmon at 21.22 eV.", "For light polarised along c, the ε₂ of the transitions between bands is already over 1 at 0.3 eV, the lowest energy that is looked at, so no onset is given. A clear window, in which it stays under 1 just above the plasmon, is looked for only where the plasmon lies under 5 eV.", "At 633 nm, by axis, ε is −5.7 + 22i across c and −24 + 19i along c. Depending on the polarisation, it reflects 60% across c and 80% along c, a contrast of 19 points by the unrounded values.", "The absorption of a small sphere of it in water has no strong, clear peak between 0.5 and 5 eV, but rises to 93 μm² per μm³ by 5 eV. The sphere's plasmon needs ε₁ near −3.5 and a small ε₂.", "From 7.10 eV to 7.26 eV, ε₁ is negative for one polarisation and positive for another. But to count as hyperbolic it has to be larger in size than ε₂ in both, and no such range is 0.05 eV wide. Within that stretch it comes nearest at 7.17 eV, where ε is −0.21 + 2.8i across c and 0.17 + 2.4i along c."]}, "run_times": {"this_property": ["r²SCAN single point with independent-particle optics (6 atoms, 640 k-points, 63 empty bands): 29 min on 4 vCPUs (AMD EPYC)."]}}